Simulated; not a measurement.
{"formula": "ScCrP", "space_group": "P-62m", "property": "altermagnetism and spin splitting", "method": {"name": "r²SCAN", "program": "dft", "known_error": "Its classing of a given order agreed with a second analysis for all 137 antiferromagnets in our tests, so it is as sure as the calculated order and structure."}, "notes": ["In the calculated order, spins are parallel out to 2.76 Å, and opposed in all of the Cr–Cr pairs at 3.60 Å and in 2/3 at 4.43 Å. The real crystal's pattern can be another.", "The remaining notes are on the crystal's structure and ground state.", "r²SCAN puts the magnetic metals Cr, Fe and Co too low in energy beside many of their compounds, so one that has been made can seem unstable, most of all where that element is among its competing phases.", "A non-collinear magnetic order, of which none was calculated, may be lower.", "r²SCAN can give a metal moments that are too large, or that the real one lacks, and can choose the wrong order."], "caution": "The crystal's structure or ground state is in some doubt; see the notes after the results.", "structure": {"cell": {"a": 6.598, "c": 3.598}, "sites": [["Sc", "3f", 0.4048, 0, 0], ["Cr", "3g", 0.7587, 0, 0.5], ["P", "1a", 0, 0, 0], ["P", "2d", "1/3", "2/3", 0.5]], "relaxed_in": "r²SCAN", "starting_structure": "a calculated one from the Open Quantum Materials Database"}, "values": {"is_altermagnet": false, "largest_spin_moment_within_a_sphere_μB": 2.37}, "ground_state": {"method": "r²SCAN", "program": "dft", "energy_above_hull_meV_per_atom": 151, "magnetic_order": "antiferromagnetic"}, "notes_on_the_results": {"notes": ["It isn't an altermagnet, since a translation takes one spin's atoms to the other's, which makes the two spins' bands the same at every k-point. None of the orders that were searched is one.", "The remaining notes are on the crystal's structure and ground state.", "In its magnetic order, a distortion shifts atoms by up to 0.02 Å, which is averaged out in the structure that is given."]}}